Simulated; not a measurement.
{"step": "HCHO* → CH2* + O*", "covered_by": "O*, 12 in the cell, or 10.7 a nm²", "face": "Mo(110)", "about": "Part of a network of reactions for the thermal atomic layer deposition of Mo on itself. The slab was cut from the crystal at rev-vdW-DF2's lattice (a = 3.149 Å), and is 6.7 Å thick, with its lowest 50% of atoms held. In rev-vdW-DF2's tests of this slab with Cl, CO and an adatom, a finer k-mesh than the energies' moved an energy of adsorption by up to 0.03 eV (1.5%), a wider cell (where the site was the same) by 0.02 eV (0.8%), and more held layers by 0.02 eV (0.9%), where the percentages are of those energies' mean size. ", "method": "Plane-wave PAW DFT in our DFT code. rev-vdW-DF2 made the structures and vibrations, from starts that learned potentials proposed, and r²SCAN+rVV10, optB88-vdW and RPBE are single points on those structures. optB88-vdW is close kin to rev-vdW-DF2, so their agreement shows little. RPBE has no dispersion, so it binds large fragments too weakly, to the slab and to each other. A star marks what is adsorbed. Energies are electronic, with no zero-point energy unless they say so. PET-MAD ran with D3 dispersion. The slab is Mo64, with its lowest 32 atoms held, in a cell of 1.12 nm² by 22.5 Å, with a dipole correction. Its k-mesh is 2×2 shifted for structures and 3×3 for energies, which are extrapolated from a Gaussian smearing of 0.2 eV. Each energy had a search for lower electronic states. rev-vdW-DF2's also tested for a magnet, and the other methods have spin only where it found one. In a bond or a structure the slab's atoms are marked (s) and the layer's (l), and z is from the slab's highest atom under the layer alone. Atoms count as bonded within 1.22 times the sum of their covalent radii plus 0.1 Å, and hollows of different stacking aren't told apart. Wavenumbers are with the slab held still, so by the reduced mass the stretch of a bond to one of its atoms is too low, by up to about half where that atom is much the lighter. The layer is held still too, so the stretch of a heavy atom's bond to one of its light atoms can be several times too low. The layer's copies are spectators, and whatever the equation names is added to them. Every structure has that same count, which stay whole on the slab but are arranged anew, and its energy is taken against the layer alone, as its own search arranged it, which needn't be the lowest way. What is added can squeeze the spectators into the rest of a small cell, which can cost more than on a wide face at this coverage. Only a metal atom that is added, bare or in a complex, may bond to spectators, and not if one of its ligands is their like. Any other bond to one counts as another species, and so as another step. Whether such a layer would form, or last at a process's temperature, isn't tested here. Each reactant and product is at its lowest found, in a cell of its own with the whole layer.", "the_layer_alone_in_rev-vdW-DF2": {"copies_by_their_bonds": {"O to 3 Mo": 11, "O to 4 Mo": 1}}, "search": "The learned potential PET-MAD began 18 scans and 40 guesses with the bonds half made, tried tops in 112 further arrangements of the spectators, and refined the lowest. Another search began from a low pose of HCHO* that DFT had relaxed. DFT tried only the lowest few paths, and a lower one may exist. Moves between sites, of the spectators too, are taken to be faster than the step.", "known_errors": ["Against 15 barriers of small molecules on Ru, Rh, Ir and NiAl, derived from measurements (three are those of functionals that match molecular beams, one of them RPBE), the mean absolute error was 0.41 eV (46% of the mean size) in rev-vdW-DF2, 0.50 (55%) in r²SCAN+rVV10, 0.35 (39%) in optB88-vdW and 0.16 (18%) in RPBE. On average rev-vdW-DF2 put the 7 from the gas 0.56 eV (77%) too low, the 5 splittings on the surface 0.29 eV (31%) too low and the 3 recombinations 0.28 eV (22%) too high. In rev-vdW-DF2, 29 differences between them of over 0.2 eV (0.87 on average) were 58% off, and 86% had the right sign. So rev-vdW-DF2 missed our pass mark (0.2 eV and 25%, with differences under 50% off and 85% right in sign). RPBE met it. Trends between faces are barely tested. No measured case had a halogen, a precursor or a large ligand, or was on Mo or a silicide.", "That check is of clean faces. Among spectators only two values were checked, water's binding among O on Ru and CO's barrier to burning among O on Rh (with 0.44 of a layer, against the measured 0.5), and the mean absolute error was 0.18 eV (20% of the mean size) in rev-vdW-DF2, 0.33 (37%) in r²SCAN+rVV10, 0.18 (21%) in optB88-vdW and 0.27 (30%) in RPBE. These are too few for a pass.", "A lower arrangement may exist. A fragment that is no step's reactant has seldom had such a start.", "Of 161 random states and tops on covered faces, a search twice as long from another seed found one lower by over 0.1 eV for 29 (18%), by 1.12 eV at most, and only a higher one for 25. It found one for 1 of the 2 that had none.", "In 14 random cases with no spin in the narrower cells, VASP's r²SCAN+rVV10 gave the saddles' heights over their two ends within 0.008 eV of this program's on average (1.0% of their mean size), and 0.04 eV at worst."], "outcome": "The top is a saddle that was converged on DFT's forces, with a negative curvature along its mode. DFT relaxations from its two sides gave the structures before and after it. Those could stop at 0.05 eV/Å, so either may be a shelf and no true minimum.", "top_above_the_reactants_eV": {"covered": {"rev-vdW-DF2": 0.87, "r²SCAN+rVV10": 0.96, "optB88-vdW": 0.85, "RPBE": 0.96, "range": "0.11 eV, 12% of their mean size (0.11 eV without RPBE)"}, "clean": {"rev-vdW-DF2": 0.41, "r²SCAN+rVV10": 0.47, "optB88-vdW": 0.39, "RPBE": 0.42}}, "top_above_the_free_molecule_eV": {"covered": {"r²SCAN+rVV10": -1.31, "optB88-vdW": -1.08, "RPBE": -0.16, "signs": "agree"}, "clean": {"rev-vdW-DF2": -1.98, "r²SCAN+rVV10": -2.21, "optB88-vdW": -1.94, "RPBE": -1.14}}, "top_above_the_products_eV": {"covered": {"rev-vdW-DF2": 1.84, "r²SCAN+rVV10": 2.03, "optB88-vdW": 1.77, "RPBE": 1.85, "range": "0.26 eV, 14% of their mean size (0.26 eV without RPBE)"}, "clean": {"rev-vdW-DF2": 1.94, "r²SCAN+rVV10": 2.12, "optB88-vdW": 1.93, "RPBE": 1.92}}, "reaction_energy_eV": {"covered": {"rev-vdW-DF2": -0.97, "r²SCAN+rVV10": -1.07, "optB88-vdW": -0.92, "RPBE": -0.89, "range": "0.18 eV, 19% of their mean size (0.15 eV without RPBE)", "signs": "agree"}, "clean": {"rev-vdW-DF2": -1.52, "r²SCAN+rVV10": -1.65, "optB88-vdW": -1.54, "RPBE": -1.5}}, "rise_of_the_top_from_the_clean_face_eV": {"r²SCAN+rVV10": 0.91, "optB88-vdW": 0.86, "RPBE": 0.98, "signs": "agree"}, "rates": {"about": "By transition-state theory, at kT/h over the highest in free energy of the top and the two sides, with no tunnelling, diffusion or count of equivalent paths. Where two fragments meet, a constant is per site, and is to be multiplied by both coverages. The adsorbate's atoms vibrate harmonically on a rigid slab, with imaginary modes and those under 50 cm⁻¹ raised to that, which understates the entropy of what is loosely bound. They leave out the layer's own vibrations and the entropy of its arrangements.", "°C": [200, 300, 400], "forward": {"rev-vdW-DF2_zero_point_change_to_the_top_eV": -0.07, "rev-vdW-DF2_prefactor_over_the_top_at_300_°C_per_s": "8.2e+12", "log10_rate_constant_per_s": {"rev-vdW-DF2": [4.3, 5.9, 7.0], "r²SCAN+rVV10": [3.3, 5.1, 6.3], "optB88-vdW": [4.5, 6.1, 7.1], "RPBE": [3.4, 5.1, 6.3], "range": [1.2, 1.0, 0.8], "range_without_RPBE": [1.2, 1.0, 0.8]}}, "backward": {"rev-vdW-DF2_zero_point_change_to_the_top_eV": 0.03, "rev-vdW-DF2_prefactor_over_the_top_at_300_°C_per_s": "3.7e+12", "log10_rate_constant_per_s": {"rev-vdW-DF2": [-7.4, -3.9, -1.5], "r²SCAN+rVV10": [-9.4, -5.6, -2.9], "optB88-vdW": [-6.7, -3.3, -1.0], "RPBE": [-7.5, -4.0, -1.5], "range": [2.7, 2.3, 1.9], "range_without_RPBE": [2.7, 2.3, 1.9]}}, "from_the_gas": {"about": "Of an ideal gas that is trapped at every collision, and then either leaves or takes this step, on 15 sites a nm². It assumes a free way to where the path begins, which may be a ready hole in the layer, so the real chance may be orders of magnitude lower.", "collisions_per_site_and_s_at_10_Pa": [15000.0, 13000.0, 12000.0], "log10_chance_per_collision_if_the_way_in_is_free": {"rev-vdW-DF2": [0.0, 0.0, 0.0], "r²SCAN+rVV10": [0.0, 0.0, 0.0], "optB88-vdW": [0.0, 0.0, 0.0], "RPBE": [-2.8, -3.0, -3.1], "range": [2.8, 3.0, 3.1], "range_without_RPBE": [0.0, 0.0, 0.0]}}}, "in_rev-vdW-DF2": {"apart": {"HCHO*": "C to 3 Mo; O to 2 Mo", "CH2*": "C to 4 Mo", "O*": "O to 3 Mo"}, "along_the_path": {"before": {"eV_against_the_top_on_the_structures_mesh": -0.69, "parting_C1–O4_Å": 1.42, "bonded": "C to 3 Mo; O to 2 Mo"}, "top": {"eV_against_the_top_on_the_structures_mesh": 0.0, "parting_C1–O4_Å": 1.92, "bonded": "C to 3 Mo; O to 2 Mo"}, "after": {"eV_against_the_top_on_the_structures_mesh": -1.38, "parting_C1–O4_Å": 2.73, "bonded": "C to 3 Mo; O to 3 Mo"}}, "at_the_top": {"bonds_to_the_slab_Å": {"C1–Mo(s)": [2.22, 2.39, 2.44], "O4–Mo(s)": [2.0, 2.05]}, "own_bonds_Å": {"C1–H2": 1.11, "C1–H3": 1.1}, "bader_charge_e": -1.05, "bader_charges_e": {"C1": -0.4, "H2": 0.09, "H3": 0.13, "O4": -0.87}, "work_function_eV": {"the_layer_alone": 5.94, "with_it": 5.94}, "wavenumbers_cm-1": "518i 216 243 351 426 537 551 751 936 1344 2869 3002", "to_the_nearest_spectators_Å": ["H2–O(l) 2.44", "H2–O(l) 2.65", "O4–O(l) 2.83"], "structure_Å": "C1 0.00 0.00 1.56; H2 0.98 0.31 1.99; H3 -0.67 -0.17 2.41; O4 0.73 -1.76 1.35; Mo(s) -0.59 -1.57 -0.14; Mo(s) -1.24 1.03 0.04; Mo(s) 1.42 1.05 -0.13; Mo(s) 2.11 -1.61 -0.16; O(l) 3.12 -0.15 0.91; O(l) 1.75 2.68 1.08; O(l) -2.02 -2.38 1.09"}}, "doubts": ["The barrier to getting through the layer from the gas has no estimate here, and may be what limits this step."], "run_times": ["a search for a fragment's layers with the learned potential PET-MAD (89 atoms): 1,288 s on 16 vCPUs (AMD EPYC).", "anneals by molecular dynamics, and relaxations with a learned potential, and not DFT (76 atoms): 125 s on one shared H100.", "relaxations with a learned potential, and not DFT (76 atoms): 2 s on one shared H100.", "rev-vdW-DF2 relaxation of a slab in our DFT code, 5 runs (76 atoms): 40 to 130 s each on 16 vCPUs (AMD EPYC, Intel Xeon).", "rev-vdW-DF2 single point on a slab in our DFT code, with a search for lower electronic states, 3 runs (76 to 80 atoms): 17 to 576 s each on 16 vCPUs (AMD EPYC, Intel Xeon).", "a search for a fragment's poses with the learned potential PET-MAD (68 atoms): 79 s on 16 vCPUs (AMD EPYC).", "a search for a step's saddles with the learned potential PET-MAD, 3 runs (68 to 80 atoms): 536 to 1,036 s each on 16 vCPUs (AMD EPYC, Intel Xeon).", "a search for a fragment's poses among spectators with the learned potential PET-MAD (80 atoms): 252 s on 16 vCPUs (AMD EPYC).", "rev-vdW-DF2 search for a saddle and its ends in our DFT code, with the learned potential PET-MAD choosing the steps, 2 runs (80 atoms): 489 to 1,162 s each on 16 vCPUs (AMD EPYC).", "r²SCAN+rVV10 single point on a slab in our DFT code, with a search for lower electronic states, 2 runs (76 to 80 atoms): 117 to 159 s each on 16 vCPUs (AMD EPYC).", "optB88-vdW single point on a slab in our DFT code, with a search for lower electronic states, 2 runs (76 to 80 atoms): 35 to 182 s each on 16 vCPUs (AMD EPYC, Intel Xeon).", "RPBE single point on a slab in our DFT code, with a search for lower electronic states, 2 runs (76 to 80 atoms): 31 to 63 s each on 16 vCPUs (AMD EPYC, Intel Xeon).", "rev-vdW-DF2 force constants of an adsorbate by finite differences in our DFT code (80 atoms): 797 s on 16 vCPUs (Intel Xeon)."]}